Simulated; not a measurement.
{"formula": "In3(PO4)2", "space_group": "I-43d", "property": "point defect", "of": {"defect": "Cl on O's site", "site": ["O", "48e", 0.0376, 0.3812, 0.1263]}, "method": {"name": "DD-RSH-CAM supercell at one k-point, with the atoms held where r²SCAN left them after a search in PBEsol, and corrected for its size", "program": "VASP 6.6.1, with our DFT code for the band gap and the permittivities, and pydefect 0.10.1 for the correction", "known_error": "Seventeen donors' levels were 0.19 eV from measured ones on average, but the six deeper than 0.1 eV were 0.4 off and the worst 1.7."}, "notes": ["Charges from +1 to −1 were calculated, in a supercell of 52 atoms whose images lie 9.7 Å apart. There, at one mean-value k-point, away from Γ, VASP relaxed twelve defect structures with PBEsol, and then, with r²SCAN, the best at each charge that the defect held. A relaxation stops, often at its first step in the second functional, once it is predicted to gain under 4 meV more in the first or 8 meV in the second, and that gain is counted. One that runs out of steps may have up to 50 meV left. The size correction (after Kumagai and Oba) uses a static permittivity of 24. Of two sites it is on the one that is lowest at a charge of +1, by 0.52 eV in PBEsol. Its other charges were started only there, and on another site its levels may differ.", "VASP then ran DD-RSH-CAM on four of the defect's structures and on the perfect cell, with the atoms held. Those are the states that were stable in r²SCAN or might become so, and the hybrid hasn't tested any other charge. The valence-band top is the perfect cell's highest level, moved by r²SCAN's step from its k-point to the true top, and the gap of 5.7 eV is DD-RSH-CAM's by our DFT code. DD-RSH-CAM's share of exact exchange falls from 100% at short range to 27% at long range, which is the inverse of the crystal's electronic permittivity, and is half way between at 0.4 Å.", "In our tests on nine oxides of Zn, Cd or main-group metals, DD-RSH-CAM's gap was always wider than the measured one, by 0.7 eV on average. So this gap may be too wide, and levels may lie nearer one edge or both than is given.", "The remaining notes are on the crystal's structure and ground state.", "The gap in r²SCAN is typically 20 to 30% too narrow, by our tests."], "caution": "Some of these results are doubtful; see the notes after them.", "values": {"host_band_gap_eV": 5.7, "stable_charges": [1, -1], "transition_levels": [{"charges": "+1/-1", "above_valence_band_eV": 3.72, "below_conduction_band_eV": 1.98}]}, "structure": {"cell": {"a": 11.165}, "sites": [["In", "24d", 0.2558, 0, 0.25], ["P", "16c", 0.0452, 0.0452, 0.0452], ["O", "16c", 0.214, 0.214, 0.214], ["O", "48e", 0.0376, 0.3812, 0.1263]], "relaxed_in": "r²SCAN", "starting_structure": "a measured one from the Crystallography Open Database"}, "ground_state": {"method": "r²SCAN", "program": "our DFT code", "energy_above_hull_meV_per_atom": 0, "magnetic_order": "none"}, "notes_on_the_results": {"notes": ["As the Fermi level rises through the gap, the defect's charge goes from +1 to −1. (+1/−1) lies 3.72 eV above the valence-band top and 1.98 eV below the conduction-band bottom. It takes more than one electron at once (negative U), and there the charge 0 lies 0.82 eV higher.", "Counting from the valence-band top, the study from r²SCAN's energies, in HSE06's gap of 4.5 eV, has (+1/−1) at 2.89 eV. That puts (+1/−1) 1.59 eV below HSE06's conduction-band bottom.", "At a charge of +1, it has 1 P at 2.05 Å, where O had 1 P at 1.53 Å, and lies 0.7 Å off the site, and one In atom has moved 0.7 Å away from the defect's site. At a charge of −1, it has 2 In at 2.64 to 2.97 Å, 8 O at 2.82 to 3.17 Å and 2 P at 3.07 to 3.11 Å, where O had 1 P at 1.53 Å, 2 In at 2.10 to 3.03 Å and 2 O at 2.50 to 2.88 Å, and lies 2.0 Å off the site, and one O atom has moved 0.8 Å away from the defect's site.", "At a charge of −1, DD-RSH-CAM leaves a force of 1.2 eV/Å, net of any in the perfect cell, on an atom, so that state might gain up to some tenths of an eV by relaxing.", "At a charge of −1 it has moved so far that it is really an interstitial beside a vacancy. Only the nearest neighbours are listed, so longer bonds may be left out."]}, "run_times": {"this_property": ["Our DFT code, r²SCAN DFPT permittivity and Born charges with their ground state (52 atoms, 3×3×3 k-mesh, further k-points of its own for the field's response): 41 s on 16 vCPUs (AMD EPYC).", "Our DFT code, RPA@r²SCAN dielectric matrix at one q-point with its ground state (52 atoms, 1 k-point, 2,903 empty bands, 100 eV screening cutoff): 2.3 min on 16 vCPUs (AMD EPYC).", "Our DFT code, DD-RSH-CAM single point (52 atoms, 2×2×2 k-mesh): 2.0 min on 16 vCPUs (AMD EPYC).", "Our DFT code, DD-RSH-CAM's screened stand-in single point with band energies (52 atoms, 2×2×2 k-mesh, bands at 1 k-point): 3.4 min on 16 vCPUs (AMD EPYC).", "Our DFT code, r²SCAN single point (52 atoms, 3×3×3 k-mesh): 27 s on 4 vCPUs (AMD EPYC).", "Our DFT code, HSE06 single point with band energies (52 atoms, 2×2×2 k-mesh, bands at 1 k-point): 2.1 min on 16 vCPUs (AMD EPYC).", "Our DFT code, r²SCAN single point with band energies (52 atoms, 3×3×3 k-mesh, bands at 4 k-points): 16 s on 16 vCPUs (AMD EPYC).", "Our DFT code, r²SCAN DFPT Γ-point phonons, permittivity and Born charges with their ground state (52 atoms, 3×3×3 k-mesh, further k-points of its own for the field's response): 2.8 min on 16 vCPUs (AMD EPYC).", "pydefect, finite-size charge corrections, 25 runs: 2 to 3 s each on 4 vCPUs (AMD EPYC), summing to 53 s.", "Its runs, timed or not, include those on the perfect crystal, and the semilocal search for the defect's structures."]}}